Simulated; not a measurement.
{"formula": "La6Sn3O2", "space_group": "I4/mmm", "property": "Bader charges", "method": {"name": "r²SCAN, with Bader's analysis of the density", "program": "our DFT code", "known_error": "In our tests on over 100 crystals, our DFT code's and VASP's mean charges of an element differed by 0.01 e in the median, and by about 0.3 e at most, in perchlorates, where our DFT code's match a calculation with all the electrons."}, "notes": ["Sites are numbered by element in the order of the structure's list, and are given only where an element's atoms differ by 0.05 e or more.", "A Bader charge is not an oxidation state: in a salt it's usually smaller, and in an alloy it also counts how the atoms share the space.", "Our own script averages the atoms' charges, and gives any maximum of the density on a bond between two like atoms of a non-metal or metalloid to those atoms.", "Electrons between the atoms, as in an electride, count as an atom's unless the density has a maximum there.", "The values leave out spin–orbit coupling."], "structure": {"cell": {"a": 4.927, "c": 26.526}, "sites": [["La", "4e", 0, 0, 0.3046], ["La", "8g", 0, 0.5, 0.0818], ["Sn", "2a", 0, 0, 0], ["Sn", "4e", 0, 0, 0.1764], ["O", "4e", 0, 0, 0.3963]], "relaxed_in": "r²SCAN", "starting_structure": "a calculated one from the Alexandria database"}, "values": {"mean_charges_e": {"La": 1.46, "Sn": -1.97, "O": -1.43}, "charges_of_unlike_sites_e": {"La1": 1.61, "La2": 1.39}, "mean_basin_volumes_Å3": {"La": 24.9, "Sn": 47.9, "O": 14.5}}, "ground_state": {"method": "r²SCAN", "program": "our DFT code", "energy_above_hull_meV_per_atom": 28, "magnetic_order": "none"}, "run_times": {"this_property": ["Our DFT code, r²SCAN single point with Bader charges (11 atoms, 288 k-points): 31 s on 4 vCPUs (AMD EPYC)."]}}